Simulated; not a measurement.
{"formula": "CuS2O7", "space_group": "P-1", "property": "magnetic ordering temperature, exchange couplings and magnons", "method": {"name": "r²SCAN+U (U = 3 eV on Cu) fit to collinear orders' energies, with a classical Monte Carlo", "program": "The DFT code and UppASD 6.0.2", "known_error": "Our tests had too few crystals with such spins to give its error."}, "notes": ["The couplings are from the energies of collinear orders, with the relaxed crystal held. 14 runs were made, in cells of up to 40 atoms. The k-meshes have 20 to 36 points.", "The magnons are from linear spin-wave theory without anisotropy.", "Without a U, this fit gave KCuF₃ five times its measured temperature, so with spins on Cu its temperatures may be far too high.", "The Curie–Weiss temperature is much rougher than an ordering temperature, and can have the wrong sign where couplings compete.", "A coupling's neighbours are the number of such pairs that an atom of its first site has, on average.", "With the same couplings, quantum spins S would have mean-field and Curie–Weiss temperatures (S + 1)/S times as large as these classical ones.", "With a U the couplings and magnons may still be too strong. Classical spins order too low, which can hide that in the temperature.", "An element's sites are numbered as they come in the structure.", "The remaining notes are on the crystal's structure and ground state.", "In our tests on ten oxides and oxychlorides of divalent Cu, the gap in r²SCAN with a U missed measured ones by 0.4 eV on average, and was from 1.0 too narrow to 0.4 too wide.", "r²SCAN+U can choose the wrong magnetic order, or give one to a crystal that really has none."], "values": {"neel_temperature_K": null, "mean_field_temperature_K": 18, "curie_weiss_temperature_K": -11, "model_keeps_the_order": true, "magnon_bandwidth_meV": 11, "fastest_magnon_speed_km_per_s": 6.9, "slowest_magnon_speed_km_per_s": 0.69, "mean_spins_with_what_they_induce_μB": {"Cu1": 1.0, "Cu2": 1.0}, "chief_couplings": [{"pair": "Cu1–Cu2", "distance_Å": 5.63, "neighbours": 2, "spins": "parallel", "J_meV": 0.37}, {"pair": "Cu1–Cu2", "distance_Å": 6.12, "neighbours": 2, "spins": "opposed", "J_meV": -1.85}, {"pair": "Cu1–Cu2", "distance_Å": 6.24, "neighbours": 2, "spins": "parallel", "J_meV": 0.04}]}, "structure": {"cell": {"a": 5.021, "b": 6.792, "c": 8.188, "alpha": 88.44, "beta": 90.02, "gamma": 77.78}, "sites": [["Cu", "1a", 0, 0, 0], ["Cu", "1h", 0.5, 0.5, 0.5], ["S", "2i", 0.0433, 0.6339, 0.7404], ["S", "2i", 0.3723, 0.2469, 0.8142], ["O", "2i", 0.0804, 0.2036, 0.1556], ["O", "2i", 0.1466, 0.4678, 0.333], ["O", "2i", 0.1624, 0.1271, 0.8206], ["O", "2i", 0.2238, 0.4729, 0.871], ["O", "2i", 0.2446, 0.6913, 0.6296], ["O", "2i", 0.4145, 0.8069, 0.0668], ["O", "2i", 0.4542, 0.2683, 0.6454]], "relaxed_in": "r²SCAN+U (U = 3 eV on Cu)", "starting_structure": "a guess, made by putting other elements into another crystal's structure, and relaxing or resizing it with learned potentials"}, "ground_state": {"method": "r²SCAN+U", "program": "dft", "energy_above_hull_meV_per_atom": 0, "magnetic_order": "antiferromagnetic"}, "notes_on_the_results": {"notes": ["They are fitted to E = −Σ J e·e over pairs of unit vectors, so a positive J favours parallel spins. There are 7 couplings, out to 6.8 Å, which take in those of longer bonds. Of the couplings, 4 are too small to tell from none, and taken as none. The fit misses the energies by 0.02 meV per spin, where those energies span 4.5 meV per spin.", "All of one atom's couplings add up to: Cu1 +4.54, Cu2 +4.54 meV. In such a sum each counts as positive where it favours this order. In the model, parallel spins lie 3.7 meV per spin above this order, with the structure held.", "In the model this order is stable against every small turn, so no spiral, canting or other order lies lower.", "In a classical Monte Carlo (UppASD) it orders at 8.1 K, against 18 K in mean field. In one direction the order has next to no stiffness, so the Monte Carlo's figure depends much on the shape of the sample that was simulated, and isn't given as a value."]}, "run_times": {"this_property": ["r²SCAN+U single point, 14 runs (spin-polarised): from 10 s (20 atoms, 36 k-points) to 26 s (40 atoms, 3×3×3 k-mesh) on 16 vCPUs (AMD EPYC), summing to 4.3 min.", "UppASD, classical Heisenberg Monte Carlo temperature scan with the model's ground state and spin waves (4 spins and 12 couplings per cell, supercells of some thousands of spins): 20 s on 16 vCPUs (AMD EPYC).", "Together these used 74 vCPU-minutes."]}}